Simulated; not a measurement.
{"formula": "Ba2Cu5Ga4", "space_group": "Fmmm", "property": "relaxed structure and formation energy", "method": {"name": "r²SCAN", "program": "dft", "known_error": "On alloys and other crystals with few anions or none in our tests, it missed measured formation enthalpies by 0.05 eV per atom and volumes by 1.5% on average. Its competing phases and elements may have used any of our builds. Put on one zero, their energies agreed within 0.13 meV per atom in nine of ten, but about one magnetic run in fifty ended in another state."}, "notes": ["A learned potential took the relaxation's first steps, and DFT finished it. No distortion of lower symmetry was looked for, except any that an order of spins or orbitals brings, so the crystal may be unstable against one.", "The hull is built from a list of measured and predicted phases of these elements, in the same method. Most of those were relaxed by a learned potential and then loosely by DFT, which in a few left the potential's cell as it was.", "In our tests the cohesive energies of 22 transition metals missed by 0.4 eV per atom on average, and a compound carries its elements' errors in proportion.", "The states at the Fermi level are averaged over about 0.1 eV.", "A label such as Cu1 counts that element's sites, in the structure's order.", "The formation energy is relative to bcc Ba, fcc Cu and α-Ga.", "Our list of phases has no other structure of this formula, so none was compared."], "values": {"formation_energy_eV_per_atom": -0.219, "energy_above_hull_meV_per_atom": 96, "cohesive_energy_eV_per_atom": 3.39, "band_gap_eV": 0.0, "states_at_fermi_level_per_eV_per_atom": 0.41, "unenhanced_sommerfeld_coefficient_mJ_per_K2_per_mol_of_atoms": 0.97, "density_g_per_cm3": 6.59, "volume_Å3_per_atom": 19.97, "magnetic_order": "none", "dimensions_of_bonding": 3, "is_polar": false, "nearest_neighbours_Å": {"Cu–Ga": 2.44, "Ba–Ga": 3.31}, "neighbours": {"Ba": "8 Ga (4 at 3.31, 2 at 3.50 and 2 at 3.99 Å), 10 Cu (4 at 3.40, 2 at 3.48 and 4 at 3.71 Å) and 2 Ba at 4.19 Å", "Cu1": "4 Ga at 2.64 Å, 4 Cu at 3.01 Å and 4 Ba at 3.48 Å", "Cu2": "4 Ga at 2.44 Å, 4 Cu (2 at 2.71 and 2 at 3.01 Å) and 4 Ba at 3.71 Å", "Cu3": "4 Ga at 2.48 Å, 2 Cu at 2.71 Å and 4 Ba at 3.40 Å", "Ga": "5 Cu (2 at 2.44, 2 at 2.48 and 1 at 2.64 Å), 4 Ga (2 at 3.15, 1 at 3.72 and 1 at 3.76 Å) and 4 Ba (2 at 3.31, 1 at 3.50 and 1 at 3.99 Å)"}, "lowest_mixture_of_other_formulas": [{"formula": "BaGa2", "space_group": "P6/mmm", "share_of_atoms": 0.545, "formation_energy_eV_per_atom": -0.577, "structure_is_from": "the Materials Project"}, {"formula": "Cu", "share_of_atoms": 0.455}], "energy_above_that_mixture_meV_per_atom": 96}, "structure": {"cell": {"a": 5.42, "b": 10.729, "c": 15.112}, "sites": [["Ba", "8i", 0, 0, 0.3557], ["Cu", "4a", 0, 0, 0], ["Cu", "8e", 0.25, 0.25, 0], ["Cu", "8f", 0.25, 0.25, 0.25], ["Ga", "16m", 0, 0.1753, 0.123]], "relaxed_in": "r²SCAN", "before_relaxation": {"source": "a calculated one from the Alexandria database", "space_group": "Fmmm", "cell": {"a": 5.913, "b": 10.751, "c": 14.256}, "sites": [["Ba", "8i", 0, 0, 0.3584], ["Cu", "4a", 0, 0, 0], ["Cu", "8e", 0.25, 0.25, 0], ["Cu", "8f", 0.25, 0.25, 0.25], ["Ga", "16m", 0, 0.1631, 0.125]]}}, "notes_on_the_results": {"notes": ["No lower state came from starting with parallel spins."]}, "run_times": {"relaxation_and_ground_state": ["The learned potential PET-MAD, first guess at the structure, which DFT may not use (11 atoms): 21 s on 4 vCPUs (AMD EPYC).", "r²SCAN single point, 4 runs (11 atoms): from 20 s (160 k-points, light settings) to 33 s (160 k-points, spin-polarised, light settings) on 4 vCPUs (Intel Xeon), summing to 1.9 min.", "r²SCAN single point (11 atoms, 480 k-points): 10 s on 16 vCPUs (AMD EPYC).", "r²SCAN relaxation, 2 runs (11 atoms): 33 s (480 k-points, 5 steps) and 40 s (240 k-points, 13 steps) on 16 vCPUs (Intel Xeon).", "r²SCAN single point with band energies (11 atoms, 240 k-points, bands at 160 k-points): 15 s on 16 vCPUs (AMD EPYC).", "Together these used 35 vCPU-minutes."]}}